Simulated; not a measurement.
{"formula": "TlCl", "space_group": "Pm-3m", "property": "the gap and the moments in a hybrid functional", "method": {"name": "a hybrid functional, starting from the crystal as relaxed in r²SCAN+rVV10", "program": "dft", "settings": {"hybrid": "r2SCAN0"}, "run_in": "r²SCAN0", "as_run": ["The DFT code calculated the crystal as relaxed in r²SCAN+rVV10, with no atom moved, in r²SCAN0, which has 25% exact exchange at every range, with the rest of exchange and correlation from r²SCAN."], "in_general": "Bands and any moments are made self-consistent in the hybrid from the ground state's magnetic order, with atoms held and without spin–orbit coupling. The less a crystal screens, the more exact exchange it needs. In our tests against 125 nonmagnetic solids' measured gaps, HSE06 was mostly nearer where PBE0 gave under 5 eV, which averaged 0.5 too wide. PBE0 was nearer above. Beyond 6.5 eV both fell short. The DFT code gives the levels and the moments, and our own scripts find the band edges among them.", "caveats": ["Spin–orbit coupling, which is left out, may narrow this gap. In our tests on 202 insulators with thallium, pooled over methods from PBE and r²SCAN to hybrids and G₀W₀, it took 0.15 eV off the gap in the median, and up to 1.0."]}, "notes": ["The DFT code calculated the crystal as relaxed in r²SCAN+rVV10, with no atom moved, in r²SCAN0, which has 25% exact exchange at every range, with the rest of exchange and correlation from r²SCAN."], "structure": {"cell": {"a": 3.794}, "sites": [["Tl", "1a", 0, 0, 0], ["Cl", "1b", 0.5, 0.5, 0.5]], "relaxed_in": "r²SCAN+rVV10", "starting_structure": "a measured one from the Crystallography Open Database"}, "values": {"band_gap_by_r²SCAN0_in_eV": 3.68}, "notes_on_the_results": {"notes": ["Band gap (r²SCAN0): 3.68 eV, direct, at X. Spin–orbit coupling, which is left out, may narrow this gap. In our tests on 202 insulators with thallium, pooled over methods from PBE and r²SCAN to hybrids and G₀W₀, it took 0.15 eV off the gap in the median, and up to 1.0. r²SCAN+rVV10's own gap is 2.36 eV, and direct."]}, "run_times": {"this_calculation": ["r²SCAN0 single point with band energies (2 atoms, 256 k-points, bands at 1 k-point): 5 s on 16 vCPUs (Intel Xeon)."]}}